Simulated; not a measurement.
{"material": "amorphous Ta₅₉Ge₂₁Hf₂₀ oxide", "family": "optical oxide films and glasses", "design": {"base": "Ta", "second": "Hf", "second_percent": 20, "third": "Ge", "third_percent": 21, "fourth": null, "fourth_percent": 0}, "nominal_atomic_percent": {"Ge": 6.37, "Hf": 6.07, "O": 69.65, "Ta": 17.91}, "method": "One cell of this glass, which learned potentials quenched from the melt and DFT then relaxed. One cell's values scatter about the glass's. Springs kept the hot anions from pairing. So fast a quench leaves more disorder than a real glass has, and the composition may really crystallise or unmix. VASP then calculated the cells in r²SCAN+rVV10 at one k-point, without spin. A cell counts as relaxed if no force is over 0.15 eV/Å. A learned potential proposes how the ions follow a strain or a field, and directions in which it slides are pinned. That can leave one cell's modulus a fifth too high. The moduli are Voigt's averages, an upper bound. Neighbours are counted within 1.32 times the cation's usual distance to its three nearest anions, and their means are over the cations. The mean bond length averages each kind of bond's median. The formation energy is from the elements' crystals and molecules, whose runs had their own cutoff and k-meshes, with no correction. The electrons' responses are plain r²SCAN's. The spectrum is of independent electrons on a finer mesh, with the empty bands raised by HSE06's shift. Tauc's line is fitted where α is 30,000 to 200,000 per cm, and no gap is given where it ends well below the cells' lowest transitions. The index is at 633 nm, from ε∞ in a finite field, with that spectrum's dispersion.", "check_against_measurements": {"summary": "Against measurements on dense films and bulk glasses of oxides and oxynitrides, this method's mean error, and its root-mean-square error in a change, were: density 1% low and 5% (45 cases); Young's modulus 18% low and 21% (29 cases); index 1% high and 3% (34 cases); dielectric constant κ 3% low and 37% (76 cases); Tauc gap 13% low and 23% (31 cases, and 1 with no value). Over amorphous materials of all sorts, they were 1% high and 2% for 50 bond lengths, and 1% high and 13% for 53 coordination numbers. No formation energy or thermal conductivity was compared.", "properties": {"density": {"bar": "met", "least_change_taken_as_resolved": "12%"}, "Young's modulus": {"bar": "missed, with an error in a change of 21% (23% among films), against a bar of 11% and 64% for predicting no change", "least_change_taken_as_resolved": "26%"}, "refractive index": {"bar": "missed, with an error in a change of 4.1% among films, against a bar of 3.5% and 19% for predicting no change", "least_change_taken_as_resolved": "7%"}, "dielectric constant κ": {"bar": "missed, with an error in a change of 37% (45% among films), against a bar of 15% and 90% for predicting no change", "least_change_taken_as_resolved": "57%"}, "Tauc gap": {"bar": "missed, with an error in a change of 23%, against a bar of 9% and 39% for predicting no change", "least_change_taken_as_resolved": "26%"}, "mean bond length": {"bar": "missed, with an error in a change of 2.7% among films, against a bar of 2% and 22% for predicting no change", "least_change_taken_as_resolved": "4%"}, "mean coordination number": {"bar": "missed, with an error in a change of 13% (15% among films), against a bar of 10% and 69% for predicting no change", "least_change_taken_as_resolved": "17%"}}}, "atoms_in_the_cell": {"Ge": 6, "Hf": 6, "O": 69, "Ta": 18}, "density_g_per_cm3": 7.12, "youngs_modulus_gpa": 75.943, "mean_coordination": 5.4, "mean_bond_length_angstrom": 1.953, "formation_energy_ev_per_atom": -2.905, "bulk_modulus_gpa": 60.945, "shear_modulus_gpa": 29.383, "failures": [], "structure_from_the_learned_potential": {"cubic_cell_side_angstrom": 11.173, "positions_angstrom": {"Ge": [[10.683, 11.021, 1.312], [2.068, 9.204, 2.256], [10.685, 9.26, 9.06], [4.252, 1.852, 4.148], [2.419, 7.266, 4.554], [6.994, 4.805, 2.369]], "Hf": [[9.387, 2.475, 10.963], [2.225, 7.859, 10.456], [8.229, 9.867, 5.232], [0.586, 6.071, 7.352], [7.81, 10.809, 11.04], [0.418, 9.08, 6.082]], "O": [[9.11, 9.841, 9.501], [0.11, 4.086, 3.441], [10.822, 0.774, 10.938], [1.22, 10.873, 5.696], [8.175, 5.089, 5.084], [8.639, 7.369, 9.499], [3.818, 0.324, 4.876], [6.91, 8.873, 10.899], [5.892, 8.202, 2.291], [0.068, 10.3, 7.743], [6.019, 7.581, 8.476], [4.988, 0.742, 7.707], [2.769, 8.881, 8.833], [6.731, 10.564, 9.065], [10.594, 5.06, 8.596], [9.692, 0.055, 5.829], [5.894, 4.333, 6.326], [3.99, 7.831, 4.163], [5.908, 5.757, 3.364], [0.213, 3.186, 10.637], [7.099, 0.069, 6.488], [11.131, 1.654, 8.299], [7.83, 7.854, 4.284], [2.369, 1.038, 0.117], [2.281, 3.07, 9.362], [6.356, 4.605, 0.714], [8.363, 3.928, 10.138], [7.792, 5.46, 8.042], [10.358, 1.068, 2.556], [7.987, 0.061, 3.625], [9.977, 8.59, 5.05], [1.88, 7.829, 1.257], [5.789, 6.886, 5.961], [8.26, 1.236, 9.634], [1.552, 8.686, 3.897], [10.993, 7.921, 7.886], [9.482, 3.437, 1.598], [0.534, 2.408, 5.549], [9.969, 5.756, 0.143], [4.853, 2.138, 11.137], [1.651, 4.649, 6.51], [8.064, 8.863, 7.032], [7.747, 2.498, 6.98], [7.04, 3.227, 3.149], [4.169, 7.812, 11.037], [2.294, 0.445, 8.613], [4.357, 9.608, 6.943], [3.558, 4.45, 11.151], [6.083, 2.74, 9.112], [1.787, 7.53, 6.199], [1.089, 5.0, 1.093], [5.788, 1.955, 5.0], [6.109, 9.55, 4.828], [1.706, 6.094, 9.541], [0.551, 9.03, 10.409], [8.526, 5.66, 2.559], [10.602, 6.622, 3.096], [10.502, 6.094, 5.839], [3.069, 3.085, 4.378], [2.146, 5.663, 4.072], [8.116, 1.395, 0.997], [8.893, 2.495, 4.628], [9.27, 10.07, 1.053], [1.019, 10.526, 1.936], [4.215, 1.568, 2.451], [5.061, 5.129, 9.049], [3.643, 9.95, 1.775], [5.954, 10.911, 0.949], [4.281, 10.489, 10.397]], "Ta": [[7.273, 3.39, 5.351], [5.855, 7.488, 4.185], [5.269, 10.871, 5.934], [7.46, 8.726, 8.767], [5.315, 8.979, 0.751], [1.189, 1.58, 9.779], [6.911, 1.298, 8.223], [3.731, 10.46, 8.61], [6.076, 5.801, 7.564], [0.013, 0.876, 6.507], [1.766, 4.495, 10.591], [4.101, 0.671, 0.814], [9.136, 5.56, 9.607], [10.485, 5.069, 1.924], [8.621, 1.654, 2.978], [5.301, 3.883, 10.488], [1.456, 3.94, 4.773], [9.294, 6.585, 4.462]]}}, "structure_relaxed_by_dft": {"cubic_cell_side_angstrom": 11.102, "positions_angstrom": {"Ge": [[10.652, 10.93, 1.308], [2.1, 9.164, 2.319], [10.592, 9.182, 9.012], [4.208, 1.868, 4.118], [2.42, 7.23, 4.554], [6.955, 4.798, 2.378]], "Hf": [[9.331, 2.473, 10.875], [2.191, 7.799, 10.415], [8.167, 9.789, 5.172], [0.656, 6.014, 7.349], [7.782, 10.724, 10.971], [0.456, 9.028, 6.054]], "O": [[9.018, 9.805, 9.417], [0.055, 4.082, 3.428], [10.76, 0.746, 10.856], [1.253, 10.832, 5.703], [8.166, 5.07, 5.097], [8.624, 7.341, 9.398], [3.744, 0.313, 4.777], [6.881, 8.793, 10.82], [5.913, 8.093, 2.261], [0.062, 10.24, 7.716], [5.911, 7.539, 8.432], [4.936, 0.742, 7.633], [2.73, 8.786, 8.764], [6.627, 10.486, 8.988], [10.498, 4.984, 8.493], [9.632, 0.014, 5.773], [5.82, 4.29, 6.261], [3.922, 7.838, 3.977], [5.868, 5.697, 3.412], [0.233, 3.151, 10.607], [7.054, 0.087, 6.412], [11.023, 1.668, 8.268], [7.77, 7.782, 4.292], [2.395, 1.027, 0.105], [2.265, 3.052, 9.264], [6.327, 4.642, 0.728], [8.228, 3.902, 10.078], [7.658, 5.438, 7.989], [10.319, 1.082, 2.522], [7.934, 0.046, 3.577], [9.924, 8.511, 5.031], [1.881, 7.808, 1.295], [5.569, 6.851, 5.93], [8.185, 1.226, 9.567], [1.502, 8.658, 3.947], [10.93, 7.854, 7.829], [9.384, 3.434, 1.575], [0.496, 2.425, 5.546], [9.899, 5.704, 0.101], [4.935, 2.096, 11.048], [1.745, 4.616, 6.514], [7.973, 8.795, 6.96], [7.752, 2.514, 6.956], [6.998, 3.206, 3.154], [4.137, 7.713, 10.978], [2.295, 0.41, 8.543], [4.302, 9.549, 6.854], [3.566, 4.353, 0.036], [6.011, 2.755, 8.972], [1.849, 7.489, 6.222], [1.11, 5.009, 1.093], [5.738, 1.9, 4.997], [6.046, 9.486, 4.765], [1.71, 6.042, 9.466], [0.528, 8.981, 10.375], [8.493, 5.643, 2.584], [10.566, 6.645, 3.027], [10.572, 6.016, 5.75], [3.021, 3.094, 4.345], [2.107, 5.649, 4.034], [8.083, 1.376, 0.976], [8.864, 2.465, 4.618], [9.234, 9.974, 1.058], [1.072, 10.502, 1.965], [4.206, 1.635, 2.414], [4.911, 5.097, 8.993], [3.679, 9.901, 1.824], [5.942, 10.829, 0.951], [4.239, 10.344, 10.37]], "Ta": [[7.258, 3.395, 5.324], [5.796, 7.47, 4.164], [5.215, 10.841, 5.851], [7.376, 8.662, 8.699], [5.285, 8.892, 0.745], [1.196, 1.546, 9.706], [6.861, 1.298, 8.137], [3.737, 10.35, 8.552], [5.929, 5.757, 7.514], [11.095, 0.876, 6.484], [1.789, 4.447, 10.539], [4.12, 0.661, 0.819], [9.045, 5.51, 9.502], [10.43, 5.061, 1.899], [8.58, 1.653, 2.952], [5.306, 3.86, 10.421], [1.418, 3.948, 4.77], [9.299, 6.568, 4.434]]}}, "run_times": ["melt and quench on the learned potential PET-MAD-S 1.6 (with VASP's single points, to correct its pressure), 6 runs (99 to 102 atoms): 6,813 to 9,358 s each on 4 vCPUs (AMD EPYC).", "r²SCAN+rVV10 relaxation in VASP, 6 runs (99 to 102 atoms): 675 to 2,355 s each on 16 vCPUs (AMD EPYC, Intel Xeon).", "r²SCAN response to a field in VASP, 4 runs (99 to 102 atoms): 1,141 to 3,277 s each on 16 vCPUs (AMD EPYC, Intel Xeon).", "r²SCAN+rVV10 force constants in VASP, 4 runs (99 to 102 atoms): 903 to 1,805 s each on 16 vCPUs (AMD EPYC, Intel Xeon).", "r²SCAN+rVV10 elastic constants in VASP, 6 runs (99 to 102 atoms): 1,843 to 3,317 s each on 16 vCPUs (AMD EPYC).", "HSE06 levels in VASP, 4 runs (99 to 102 atoms): 242 to 320 s each on 16 vCPUs (AMD EPYC, Intel Xeon).", "r²SCAN optical spectrum in VASP, 4 runs (99 to 102 atoms): 569 to 1,512 s each on 16 vCPUs (AMD EPYC, Intel Xeon).", "r²SCAN response to a field in VASP (again, by damped steps, as the Born charges had missed their sum rule) (102 atoms): 4,341 s on 16 vCPUs (AMD EPYC)."]}